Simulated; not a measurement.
{"formula": "Zn4P6N12S", "space_group": "I-43m", "property": "electronic permittivity and Born charges", "method": {"name": "HSE06 perturbation theory, with the ions held, on the structure from r²SCAN", "program": "dft", "known_error": "In our tests of HSE06 on 19 crystals without moments, the electronic permittivity was typically 2% from the measured one, and at worst 35% too low."}, "notes": ["Those differ slightly, which adds to the error of any difference between the runs, and can by itself fail a check.", "The indices and the reflectance, at normal incidence, hold well below the gap and above the vibrations, and the polarisability is by Clausius and Mossotti's relation.", "Tensors have x along a and y in the plane of a and b, and a Born tensor is that of the atom at its site's listed position, with a row for each direction of the field.", "The structure's stability wasn't tested in HSE06.", "The remaining notes are on the crystal's structure and ground state.", "The gap in r²SCAN is typically 20 to 30% too narrow, by our tests."], "caution": "Some of these results are doubtful; see the notes after them.", "values": {"electronic_permittivity": 4.05, "refractive_index": 2.01, "principal_refractive_indices": [2.014, 2.014, 2.014], "birefringence": 0.0, "reflectance_below_the_gap": 0.113, "electronic_polarisability_Å3_per_formula_unit": 32.9, "electronic_permittivity_tensor": [[4.05, 0, 0], [0, 4.05, 0], [0, 0, 4.05]], "born_charges_e": [{"site": "Zn", "mean": 2.1, "tensor": [[2.1, 0.11, 0.11], [0.11, 2.1, 0.11], [0.11, 0.11, 2.1]]}, {"site": "P", "mean": 3.89, "tensor": [[4.28, 0, 0], [0, 3.69, 0.25], [0, -0.25, 3.69]]}, {"site": "N", "mean": -2.51, "tensor": [[-2.6, 1.03, 0.18], [1.03, -2.6, 0.18], [0.07, 0.07, -2.35]]}, {"site": "S", "mean": -1.53}]}, "structure": {"cell": {"a": 8.176}, "sites": [["Zn", "8c", 0.1658, 0.1658, 0.1658], ["P", "12d", 0.25, 0.5, 0], ["N", "24g", 0.1401, 0.1401, 0.41], ["S", "2a", 0, 0, 0]], "relaxed_in": "r²SCAN", "starting_structure": "a calculated one from the Materials Project"}, "ground_state": {"method": "r²SCAN", "program": "dft", "energy_above_hull_meV_per_atom": 0, "magnetic_order": "none"}, "notes_on_the_results": {"notes": ["The field's k-mesh was a little too coarse. So HSE06's response is corrected by two thirds of the change that r²SCAN shows from that mesh to a converged one, since HSE06's electronic permittivity changed by about that share in our tests. Uncorrected, the mean electronic permittivity is 3.99."]}, "run_times": {"this_property": ["HSE06 single point (23 atoms, 2×2×2 k-mesh): 9 s on 16 vCPUs (AMD EPYC).", "HSE06 DFPT permittivity and Born charges with their ground state (23 atoms, 2×2×2 k-mesh): 2.9 min on 16 vCPUs (AMD EPYC).", "r²SCAN DFPT permittivity and Born charges with their ground state (23 atoms, 2×2×2 k-mesh): 62 s on 4 vCPUs (AMD EPYC).", "r²SCAN DFPT permittivity and Born charges with their ground state (23 atoms, 32 k-points, further k-points of its own for the field's response): 13 s on 16 vCPUs (AMD EPYC).", "Together these used 56 vCPU-minutes."]}}